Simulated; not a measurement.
{"formula": "SrMg2As2", "space_group": "P-3m1", "property": "point defect", "of": {"defect": "interstitial H"}, "method": {"name": "r²SCAN+rVV10 supercell at one k-point, searched from several starting structures in PBEsol, corrected for its size, and set against HSE06's band edges", "program": "VASP 6.6.1, with our DFT code for the band edges and the permittivity, and pydefect 0.10.1 for the correction", "known_error": "Hydrogen's levels were 0.07 eV from measured ones on average in eight semiconductors; formation energies were 0.5 eV off for Schottky and Frenkel pairs, nearly all in halides, and a like calculation of neutral oxygen vacancies was 0.8 eV off."}, "notes": ["Charges from +1 to −1 were calculated, in a supercell of 50 atoms whose images lie 10.6 Å apart. There, at one mean-value k-point, away from Γ, VASP relaxed ten defect structures with PBEsol, and then, with r²SCAN+rVV10, the best at each charge that the defect held. A relaxation stops, often at its first step in the second functional, once it is predicted to gain under 4 meV more in the first or 8 meV in the second, and that gain is counted. One that runs out of steps may have up to 50 meV left. The size correction (after Kumagai and Oba) uses a static permittivity of 12.4 to 14.2 by axis.", "H₂ is taken as no richer than at 1000 K and 1 bar, and all else is at 0 K.", "Only its likeliest places were calculated, so a lower one may have been missed. Only the nearest neighbours are listed, so longer bonds may be left out.", "The remaining notes are on the crystal's structure and ground state.", "The gap in r²SCAN+rVV10 is typically 20 to 30% too narrow, by our tests."], "values": {"host_band_gap_eV": 1.95, "stable_charges": [1, -1], "transition_levels": [{"charges": "+1/-1", "above_valence_band_eV": 0.83, "below_conduction_band_eV": 1.12}], "formation_energy_with_fermi_level_at_valence_band_top_eV": {"+1": 0.89, "-1": 2.55}, "formation_energy_with_fermi_level_in_mid_gap_eV": 1.58, "growth_for_these_energies": {"favours_the_defect": "most", "chemical_potentials_from_elements_at_0_K_eV": {"H": -0.71}, "in_equilibrium_with": ["H₂ gas at 1000 K and 1 bar"]}}, "structure": {"cell": {"a": 4.401, "c": 7.385}, "sites": [["Sr", "1a", 0, 0, 0], ["Mg", "2d", "1/3", "2/3", 0.3715], ["As", "2d", "1/3", "2/3", 0.738]], "relaxed_in": "r²SCAN+rVV10", "starting_structure": "a calculated one from the Materials Project"}, "ground_state": {"method": "r²SCAN+rVV10", "program": "our DFT code", "energy_above_hull_meV_per_atom": 0, "magnetic_order": "none"}, "notes_on_the_results": {"notes": ["Aligned by the mean electrostatic potential, HSE06's valence-band top lies 0.21 eV below r²SCAN+rVV10's, and its conduction-band bottom 0.06 eV above r²SCAN+rVV10's, whose gap is 1.68 eV with the supercell's settings. Unless it is said below, a deep level stays put while those edges move, so its depth changes by that edge's shift.", "The level (+1/−1) takes more than one electron at once (negative U), and there the charge 0 lies 0.29 eV higher with its hole self-trapped (and its self-interaction taken out).", "At a charge of +1, it has 1 As at 1.57 Å. At a charge of −1, it has 1 Mg at 1.87 Å and 3 Sr at 2.45 Å.", "The following capture's numbers are only for information, and aren't settled, since one of its two states is never stable. At a charge of 0 the defect can capture an electron from the conduction-band bottom, which frees 1.41 eV. The atoms then move, by 2.9 amu^½ Å in mass-weighted distance, and give 0.47 eV to phonons, so the emission peaks at 0.93 eV. Of that relaxation, 0.10 eV is the correction for the cell's size, mostly for the ions' polarisation beyond it. The motion and its forces are only those within the cell. By the forces that set off that motion, the phonons' mean energy is 67 meV, and so the Huang–Rhys factor is 7.0. That makes the band 0.42 eV wide at half its height in the cold, and 0.45 eV at 300 K. The two states' parabolas cross 0.46 eV up, which is the classical barrier to capture without light. Any error in HSE06's gap passes into these energies. This capture is at the level (0/−1), 0.55 eV above the valence-band top and 1.41 eV below the conduction-band bottom. That isn't among the levels above, since the state at a charge of 0 misses being stable by 0.29 eV where it comes nearest. In that state the hole traps itself. 25% of its orbital is on one As, with 22% on one H nearby. The As's 4 bonds to Mg, of 2.62 Å, lengthen by between 0.04 and 0.10 Å, and its 3 bonds to Sr, of 3.20 Å, lengthen by 0.01 Å.", "With the Fermi level at the valence-band top, the formation energy is 2.01 eV at a charge of 0. By these runs that charge is never stable."]}, "run_times": {"this_property": ["Our DFT code, r²SCAN single point, 2 runs (5 atoms): 6 s (75 k-points) and 7 s (375 k-points) on 4 vCPUs (AMD EPYC).", "Our DFT code, r²SCAN single point with band energies, 2 runs (5 atoms, 75 k-points): 7 s (bands at 25 k-points) and 9 s (bands at 69 k-points) on 4 vCPUs (AMD EPYC).", "Our DFT code, HSE06 single point with band energies (5 atoms, 75 k-points, bands at 4 k-points): 20 s on 16 vCPUs (AMD EPYC).", "Our DFT code, r²SCAN single point with band energies (5 atoms, 196 k-points, bands at 4 k-points): 6 s on 4 vCPUs (AMD EPYC).", "Our DFT code, r²SCAN DFPT Γ-point phonons, permittivity and Born charges with their ground state (5 atoms, 144 k-points, 320-point k-mesh for the density and further k-points of its own for the field's response): 20 s on 16 vCPUs (AMD EPYC).", "pydefect, finite-size charge corrections, 15 runs: 2 to 3 s each on 4 vCPUs (AMD EPYC), summing to 36 s.", "Its runs, timed or not, include those on the perfect crystal, and any on an element, but not those behind its hull of competing phases."]}}